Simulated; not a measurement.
{"step": "SiClCH3* → CH3* + SiCl*", "face": "IrSi(011)", "about": "Part of a network of reactions for the thermal atomic layer deposition of IrSi on itself. The slab was cut from the crystal at rev-vdW-DF2's lattice (a = 5.556, b = 3.295, c = 6.265 Å), and is 7.4 Å thick, with its lowest 50% of atoms held and Si outermost. In rev-vdW-DF2 it had the lowest surface energy, by only 1 to 3%, of 38 endings of 9 low-index faces that aren't polar, each in its smallest cell, at chemical potentials midway between those of the film's equilibria with its two neighbouring solids. In rev-vdW-DF2's tests of this slab with Cl, CO and an adatom, a finer k-mesh than the energies' moved an energy of adsorption by up to 0.03 eV (1.6%), and more held layers by 0.07 eV (4.1%), where the percentages are of those energies' mean size.", "method": "Plane-wave PAW DFT in our DFT code. rev-vdW-DF2 made the structures and vibrations, from starts that learned potentials proposed, and r²SCAN+rVV10, optB88-vdW and RPBE are single points on those structures. optB88-vdW is close kin to rev-vdW-DF2, so their agreement shows little, and RPBE has no dispersion, so it binds large fragments too weakly. A star marks what is adsorbed. Each fragment is alone in its cell on a clean face, where a film that grows is crowded and rough. Energies are electronic, with no zero-point energy unless they say so. The slab is Ir48Si48, with its lowest 48 atoms held, in a cell of 1.57 nm² by 25 Å, with a dipole correction. Its k-mesh is 2×2 shifted for structures and 2×2 shifted for energies, which are extrapolated from a Gaussian smearing of 0.2 eV. Each energy had a search for lower electronic states. rev-vdW-DF2's also tested for a magnet, and the other methods have spin only where it found one. Wavenumbers are with the slab held still, so by the reduced mass the stretch of a bond to one of its atoms is too low, by up to about half where that atom is much the lighter. Reactants and products are each at their lowest found, and apart, from runs that aren't among those timed here. Atoms count as bonded within 1.22 times the sum of their covalent radii plus 0.1 Å, and hollows of different stacking aren't told apart.", "search": "The learned potential PET-MAD began 18 scans and 40 guesses with the bonds half made, and refined the lowest, which it also tried at 24 other places. Another learned potential climbed from 32 copies of the lowest tops. DFT tried 2 of the lowest paths, and a lower one may exist. Moves between sites and conformers are taken to be faster than the step. One calculator jumped between all these structures, which is the likely cause of any warning on its trajectory's energy.", "known_errors": ["Against 15 barriers of small molecules on Ru, Rh, Ir and NiAl, derived from measurements (three are those of functionals that match molecular beams, one of them RPBE), the mean absolute error was 0.41 eV (46% of the mean size) in rev-vdW-DF2, 0.50 (55%) in r²SCAN+rVV10, 0.35 (39%) in optB88-vdW and 0.16 (18%) in RPBE. On average rev-vdW-DF2 put the 7 from the gas 0.56 eV (77%) too low, the 5 splittings on the surface 0.29 eV (31%) too low and the 3 recombinations 0.28 eV (22%) too high. In rev-vdW-DF2, 29 differences between them of over 0.2 eV (0.87 on average) were 58% off, and 86% had the right sign. So rev-vdW-DF2 missed our pass mark (0.2 eV and 25%, with differences under 50% off and 85% right in sign). RPBE met it. Trends between faces are barely tested. No measured case had a halogen, a precursor or a large ligand, or was on Mo or a silicide.", "A random 162 steps were searched again on PET-MAD alone, about three times as hard and from another seed. In rev-vdW-DF2 its top was over 0.1 eV lower (about 14% of a typical barrier) in 24, and that much higher in 11. Only 10 of the lower ones were converged saddles that lead to the products, and those were at most 0.5 eV lower.", "As a test of the program alone, VASP made r²SCAN+rVV10 single points on the same structures for 1099 steps of smaller fragments without spin. Its barriers differed from our DFT code's by a mean 0.004 eV (0.6% of their mean size), and by at most 0.03."], "outcome": "The top is a saddle that was converged on DFT's forces, with a negative curvature along its mode. DFT relaxations from its two sides gave the structures before and after it. Those could stop at 0.05 eV/Å, so either may be a shelf and no true minimum.", "top_above_the_reactants_eV": {"rev-vdW-DF2": 0.97, "r²SCAN+rVV10": 0.97, "optB88-vdW": 1.01, "RPBE": 0.95, "range": "0.06 eV, 6% of their mean size (0.04 eV without RPBE)"}, "reaction_energy_eV": {"rev-vdW-DF2": 0.14, "r²SCAN+rVV10": 0.14, "optB88-vdW": 0.16, "RPBE": -0.07, "range": "0.23 eV, 180% of their mean size (0.02 eV without RPBE)", "signs": "differ, but only by RPBE's"}, "rates": {"about": "By transition-state theory, at kT/h over the highest in free energy of the top and the two sides, with no tunnelling, diffusion or count of equivalent paths. Where two fragments meet, a constant is per site, and is to be multiplied by both coverages. The adsorbate's atoms vibrate harmonically on a rigid slab, with imaginary modes and those under 50 cm⁻¹ raised to that, which understates the entropy of what is loosely bound.", "°C": [200, 300, 400], "forward": {"rev-vdW-DF2_zero_point_change_to_the_top_eV": -0.05, "rev-vdW-DF2_prefactor_over_the_top_at_300_°C_per_s": "6.5e+12", "log10_rate_constant_per_s": {"rev-vdW-DF2": [3.0, 4.8, 6.0], "r²SCAN+rVV10": [3.0, 4.7, 5.9], "optB88-vdW": [2.6, 4.4, 5.7], "RPBE": [3.2, 4.9, 6.1], "range": [0.6, 0.5, 0.4], "range_without_RPBE": [0.4, 0.4, 0.3]}}, "backward": {"rev-vdW-DF2_zero_point_change_to_the_top_eV": -0.03, "rev-vdW-DF2_prefactor_over_the_top_at_300_°C_per_s": "2.1e+12", "log10_rate_constant_per_s": {"rev-vdW-DF2": [3.9, 5.4, 6.4], "r²SCAN+rVV10": [3.8, 5.3, 6.3], "optB88-vdW": [3.7, 5.2, 6.3], "RPBE": [1.7, 3.6, 4.9], "range": [2.2, 1.8, 1.5], "range_without_RPBE": [0.2, 0.2, 0.1]}}}, "in_rev-vdW-DF2": {"apart": {"SiClCH3*": "Si to 2 Ir; Cl to 1 Si", "CH3*": "C to 1 Si", "SiCl*": "Si to 3 Ir and 2 Si"}, "along_the_path": {"before": {"eV_against_the_top_on_the_structures_mesh": -0.92, "parting_C1–Si5_Å": 1.87, "bonded": "Si to 2 Ir"}, "top": {"eV_against_the_top_on_the_structures_mesh": 0.0, "parting_C1–Si5_Å": 2.21, "bonded": "C to 1 Si; Si to 2 Ir and 1 Si"}, "after": {"eV_against_the_top_on_the_structures_mesh": -0.49, "parting_C1–Si5_Å": 3.26, "bonded": "C to 1 Si; Si to 2 Ir"}}, "at_the_top": {"bonds_to_the_slab_Å": {"C1–Si(s)": [2.13], "Si5–Ir(s)": [2.31, 2.34], "Si5–Si(s)": [2.69]}, "own_bonds_Å": {"C1–H2": 1.11, "C1–H3": 1.11, "C1–H4": 1.1, "C1–Si5": 2.21, "Si5–Cl6": 2.08}, "bader_charge_e": 0.41, "bader_charges_e": {"C1": -0.79, "H2": 0.07, "H3": 0.08, "H4": 0.06, "Si5": 1.72, "Cl6": -0.73}, "work_function_eV": {"clean": 4.95, "with_it": 4.71}, "d_band_centre_of_the_bonded_atoms_when_clean_eV": -2.11, "largest_move_of_a_slab_atom_Å": 0.3, "wavenumbers_cm-1": "227i 64 78 98 163 169 284 304 384 528 574 696 1203 1359 1366 2881 2928 3033", "structure_Å": "C1 0.00 0.00 2.15; H2 -1.01 0.16 2.56; H3 0.03 -1.11 2.12; H4 0.77 0.31 2.86; Si5 -0.20 1.98 1.19; Cl6 0.50 2.99 2.87; Si(s) 0.59 -0.36 0.13; Ir(s) 0.87 1.89 -0.85; Ir(s) -1.74 2.89 -0.31"}}, "run_times": ["a search for a fragment's poses with the learned potential PET-MAD (102 atoms): 425 s on 16 vCPUs (AMD EPYC).", "a search for a step's saddles with the learned potential PET-MAD (102 atoms): 1,431 s on 16 vCPUs (Intel Xeon).", "rev-vdW-DF2 search for a saddle and its ends in our DFT code, with the learned potential PET-MAD choosing the steps (102 atoms): 1,245 s on 16 vCPUs (Intel Xeon).", "rev-vdW-DF2 relaxation of a slab in our DFT code (96 atoms): 55 s on 16 vCPUs (AMD EPYC).", "rev-vdW-DF2 single point on a slab in our DFT code, with a search for lower electronic states, 3 runs (96 to 102 atoms): 29 to 1,237 s each on 16 vCPUs (AMD EPYC, Intel Xeon).", "r²SCAN+rVV10 single point on a slab in our DFT code, with a search for lower electronic states, 2 runs (96 to 102 atoms): 116 to 155 s each on 16 vCPUs (AMD EPYC).", "optB88-vdW single point on a slab in our DFT code, with a search for lower electronic states, 2 runs (96 to 102 atoms): 31 to 65 s each on 16 vCPUs (AMD EPYC, Intel Xeon).", "RPBE single point on a slab in our DFT code, with a search for lower electronic states, 2 runs (96 to 102 atoms): 21 to 144 s each on 16 vCPUs (AMD EPYC, Intel Xeon).", "searches for saddles and their ends with a learned potential, and not DFT (102 atoms): 8 s on one shared H100.", "rev-vdW-DF2 force constants of an adsorbate by finite differences in our DFT code (102 atoms): 815 s on 16 vCPUs (AMD EPYC)."]}